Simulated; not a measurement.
{"material": "amorphous SiO₂/largely crystalline HfO₂ with an oxide layer of 75% Ti and 25% Sr", "family": "dipole layers between amorphous silica and largely crystalline hafnia", "design": {"dopant": "Ti", "codopant": "Sr", "share": 25}, "added_cations_1e14_per_cm2": {"Sr": 1.81, "Ti": 5.44}, "method": "Learned potentials made this structure. NEP89 quenched the two films, and PET-MAD relaxed them, and then, with every mass set to 25 u, melted the middle of the stack at 5000 K, held it at 3200 K for 4.5 ps, cooled it to 1400 K in 9 ps and then to 100 K, and relaxed it. r²SCAN at 500 eV (PAW, Γ point, dipole correction) then relaxed it for up to 12 steps, towards 0.12 eV/Å. Atoms tagged 0 stayed where the potentials put them, and those tagged 2 moved as one body. The undoped stacks' and crystalline oxides' values were calculated beforehand in the DFT code, with the same PAW files. A threshold shift is the vacuum step of a blank, which is the same stack with a layer of HfO₂, less this stack's.", "check_against_measurements": "This method missed its check: for six elements, differences between mean shifts were 0.32 V off, where 0.25 was allowed and predicting no change gives 0.44. That supports a large change's direction, and not its size. The other quantities are unchecked. Measured with Sr alone, in other stacks: the most negative of five caps of unknown dose (Kirsch et al., Applied Physics Letters, 2008), whose shifts were 0.25 to 0.6 V in size (Sivasubramani et al., VLSI Symposium 2007). Measured with Ti alone, in other stacks: about +0.25 V for 1 nm of its oxide (Maeng et al., Applied Physics Letters 96, 082905, 2010).", "limits": "There is no silicon channel, gate metal or fixed charge, and the layer was put at the interface by hand. The potentials have no explicit long-range electrostatics. PET-MAD's energies favour large dipoles more than r²SCAN's do, so it probably exaggerates differences between layers. The slab's free faces can set its gap. The melt's height is fixed by an assumed volume for each oxide, which the added thickness mostly repeats.", "note": "This is one small glass. Its step scatters from glass to glass by 0.6 to 1.2 V, depending on the layer, so only the mean of many is a prediction. A state's shares are as the DFT code divides it among the atoms, and another division would give other shares.", "zero_of_the_shifts": "The blank only adds HfO₂ to HfO₂, which should shift nothing, yet its vacuum step lies 0.26 ± 0.05 V from that of the stack with no layer, for an unknown cause. So the zero of these shifts is unsure by about that much, and those from the blank were mostly more negative than the measured ones.", "threshold_shift_of_all_cells_V": {"mean": -0.443, "standard_error": 0.079, "cells": 128, "mean_from_the_stack_with_no_layer": -0.178}, "r2SCAN": {"vacuum_step_hafnia_less_silica_eV": -1.271, "slab_gap_eV": 3.271, "highest_filled_state_shares": {"O": 0.94, "Si": 0.0, "Hf": 0.06, "Sr": 0.0, "Ti": 0.0}, "lowest_empty_state_shares": {"O": 0.19, "Si": 0.0, "Hf": 0.03, "Sr": 0.0, "Ti": 0.77}, "threshold_shift_V": 0.041, "largest_force_left_eV_per_angstrom": 0.068, "dopants": {"Sr": {"effective_coordination_number": 5.59, "oxygen_bond_angstrom": 2.56, "share_of_its_oxygens_on_Si": 0.09, "share_of_its_oxygens_on_Hf": 0.64}, "Ti": {"effective_coordination_number": 4.19, "oxygen_bond_angstrom": 1.862, "share_of_its_oxygens_on_Si": 0.1, "share_of_its_oxygens_on_Hf": 0.55}}, "Si_O_Si_bridges": 48, "oxygens_on_one_Si": 1, "O_O_bonds": 0}, "structure_from_the_learned_potentials": {"cell_angstrom": [10.5, 10.5, 29.0], "elements": "O Si O O Si Si O O O O O Si O Si O Si O O Si O O O O Si Si O Si O Si O Si O O O Si Si O O Si O O O Si O Si O Si Si Si O O O Si Si O O O Si O O O O O O O Si O O O O O O O O O Hf Hf O O O O O O O O Hf O O O O O O O Hf O O O O O O Hf Hf O O O O Hf O Hf Hf O O O Hf Hf O O O O Hf O O O Hf O Hf O O O Hf Hf Hf O Hf O Hf O Hf Hf Hf Hf O O Hf O O O Sr O Ti O O O Ti Sr Ti O O Ti O O O O O Ti Ti", "tags": "1000001100100110001011011011110010101011100100010011000011100010000010102122111222221221122212122111122111111221111212211121222222222211112211111111111111111111111111", "positions_angstrom": [[8.439, 9.419, 9.627], [5.124, 1.172, 6.228], [5.323, 3.706, 8.566], [8.865, 1.651, 5.931], [7.66, 2.62, 6.45], [10.136, 1.412, 6.901], [7.876, 1.282, 12.357], [3.581, 2.828, 11.652], [8.237, 4.099, 6.198], [4.528, 6.225, 8.572], [0.3, 8.277, 12.412], [8.641, 9.618, 8.058], [7.549, 8.554, 5.206], [3.71, 1.227, 11.766], [2.378, 0.706, 12.443], [0.167, 6.698, 8.592], [8.772, 8.165, 7.356], [3.753, 8.69, 9.033], [2.874, 10.006, 9.483], [9.89, 0.076, 7.78], [9.94, 4.158, 10.198], [5.15, 1.028, 12.542], [0.75, 8.021, 7.796], [9.804, 7.283, 11.604], [1.298, 9.889, 12.233], [2.434, 0.303, 8.092], [7.35, 8.648, 10.551], [8.239, 7.754, 11.562], [2.422, 3.604, 10.869], [3.226, 4.588, 9.922], [5.025, 7.752, 8.617], [9.002, 6.321, 5.388], [6.3, 1.781, 10.279], [10.246, 2.674, 7.93], [9.446, 1.513, 11.95], [6.013, 2.256, 8.763], [10.385, 0.306, 12.493], [3.163, 4.462, 7.169], [10.425, 2.745, 9.534], [1.447, 4.382, 11.912], [6.54, 9.777, 11.347], [3.552, 1.296, 5.848], [1.809, 5.321, 6.866], [3.854, 0.52, 10.302], [9.44, 5.14, 6.416], [1.423, 5.681, 8.42], [2.34, 0.419, 6.482], [10.317, 4.366, 11.782], [8.935, 7.883, 5.748], [7.305, 10.165, 7.334], [1.708, 9.604, 10.596], [9.799, 3.014, 12.549], [4.047, 4.688, 8.561], [1.264, 8.144, 6.247], [5.156, 1.198, 7.866], [0.493, 4.634, 6.146], [6.263, 7.835, 9.678], [6.488, 0.861, 11.614], [9.595, 1.592, 10.326], [9.471, 5.82, 7.894], [0.996, 1.225, 6.076], [10.416, 8.448, 5.343], [9.78, 5.792, 12.294], [2.024, 6.709, 6.0], [6.22, 2.295, 5.738], [6.49, 9.203, 6.285], [7.465, 2.416, 8.054], [5.609, 8.139, 7.141], [10.321, 7.115, 10.082], [2.268, 9.375, 5.96], [1.497, 2.606, 9.957], [5.518, 10.246, 5.551], [4.395, 5.063, 23.744], [9.943, 7.544, 15.052], [6.88, 10.311, 21.976], [8.354, 3.312, 23.363], [9.402, 6.719, 19.669], [2.781, 1.513, 20.077], [7.926, 10.438, 18.212], [1.63, 3.308, 21.977], [4.397, 8.56, 23.74], [6.877, 3.313, 21.98], [9.602, 3.32, 21.776], [4.398, 1.562, 23.741], [0.622, 5.082, 16.219], [5.765, 5.063, 22.27], [4.355, 10.314, 21.783], [0.212, 6.969, 18.034], [6.917, 10.216, 15.704], [1.63, 6.808, 21.979], [1.955, 1.556, 23.791], [9.65, 1.564, 23.729], [5.36, 1.536, 20.084], [0.516, 5.059, 22.262], [0.256, 8.599, 20.047], [7.209, 8.563, 23.792], [1.954, 5.056, 23.792], [7.838, 2.87, 19.001], [7.52, 2.387, 16.209], [5.268, 3.673, 17.925], [1.511, 1.471, 18.58], [0.519, 8.558, 22.26], [4.351, 6.814, 21.785], [2.986, 4.921, 19.598], [8.21, 8.409, 19.814], [8.162, 5.213, 20.294], [1.469, 5.248, 18.221], [9.063, 5.121, 18.132], [6.767, 8.594, 18.39], [0.52, 1.558, 22.259], [7.21, 1.561, 23.79], [0.185, 10.312, 18.058], [2.752, 10.368, 18.02], [9.395, 10.156, 19.638], [9.548, 3.518, 19.668], [1.955, 8.56, 23.791], [10.407, 1.514, 20.054], [6.879, 6.811, 21.981], [1.632, 10.309, 21.974], [9.162, 6.124, 16.312], [8.143, 7.712, 17.169], [3.01, 8.607, 19.874], [9.648, 5.064, 23.736], [4.155, 3.194, 19.626], [9.65, 8.56, 23.732], [8.356, 6.81, 23.364], [4.35, 3.317, 21.786], [9.602, 6.813, 21.775], [7.208, 5.061, 23.794], [3.1, 3.308, 23.37], [8.356, 10.31, 23.361], [5.767, 1.561, 22.269], [9.605, 10.312, 21.775], [3.102, 10.308, 23.367], [0.582, 3.291, 18.319], [6.958, 4.61, 18.724], [0.367, 5.221, 20.09], [4.104, 6.782, 19.683], [3.102, 6.808, 23.37], [5.768, 8.562, 22.269], [4.176, 10.332, 19.636], [5.312, 4.289, 15.219], [5.475, 4.967, 20.156], [1.622, 8.603, 18.297], [3.011, 2.68, 17.841], [2.704, 3.089, 15.047], [3.256, 5.085, 16.558], [9.243, 9.666, 16.01], [1.709, 8.523, 16.158], [4.064, 3.05, 16.317], [2.748, 6.912, 18.152], [4.93, 7.348, 15.566], [2.111, 6.294, 14.141], [6.559, 0.866, 16.891], [3.9, 9.687, 15.535], [5.065, 5.935, 16.436], [5.526, 8.566, 20.103], [7.015, 5.319, 16.713], [7.149, 3.946, 15.421], [5.562, 6.764, 18.197], [5.379, 10.037, 17.94], [4.88, 1.46, 16.125], [1.992, 9.277, 13.665], [8.573, 4.837, 14.84], [1.191, 7.832, 14.506], [2.066, 4.805, 15.168]]}, "structure_after_r2SCAN": {"cell_angstrom": [10.5, 10.5, 29.0], "elements": "O Si O O Si Si O O O O O Si O Si O Si O O Si O O O O Si Si O Si O Si O Si O O O Si Si O O Si O O O Si O Si O Si Si Si O O O Si Si O O O Si O O O O O O O Si O O O O O O O O O Hf Hf O O O O O O O O Hf O O O O O O O Hf O O O O O O Hf Hf O O O O Hf O Hf Hf O O O Hf Hf O O O O Hf O O O Hf O Hf O O O Hf Hf Hf O Hf O Hf O Hf Hf Hf Hf O O Hf O O O Sr O Ti O O O Ti Sr Ti O O Ti O O O O O Ti Ti", "tags": "1000001100100110001011011011110010101011100100010011000011100010000010102122111222221221122212122111122111111221111212211121222222222211112211111111111111111111111111", "positions_angstrom": [[8.419, 9.413, 9.63], [5.124, 1.172, 6.228], [5.323, 3.706, 8.566], [8.865, 1.651, 5.931], [7.66, 2.62, 6.45], [10.136, 1.412, 6.901], [7.898, 1.235, 12.335], [3.567, 2.826, 11.659], [8.237, 4.099, 6.198], [4.528, 6.225, 8.572], [0.112, 8.288, 12.334], [8.641, 9.618, 8.058], [7.549, 8.554, 5.206], [3.727, 1.23, 11.768], [2.42, 0.673, 12.471], [0.167, 6.698, 8.592], [8.772, 8.165, 7.356], [3.753, 8.69, 9.033], [2.888, 10.013, 9.466], [9.89, 0.076, 7.78], [9.921, 4.12, 10.164], [5.174, 1.059, 12.528], [0.75, 8.021, 7.796], [9.686, 7.227, 11.561], [1.32, 9.902, 12.152], [2.434, 0.303, 8.092], [7.314, 8.641, 10.535], [8.124, 7.664, 11.523], [2.416, 3.593, 10.861], [3.216, 4.58, 9.916], [5.025, 7.752, 8.617], [9.002, 6.321, 5.388], [6.316, 1.773, 10.272], [10.246, 2.674, 7.93], [9.461, 1.485, 11.925], [6.013, 2.256, 8.763], [10.422, 0.307, 12.477], [3.163, 4.462, 7.169], [10.433, 2.711, 9.525], [1.415, 4.359, 11.892], [6.514, 9.762, 11.349], [3.552, 1.296, 5.848], [1.809, 5.321, 6.866], [3.857, 0.523, 10.304], [9.44, 5.14, 6.416], [1.423, 5.681, 8.42], [2.34, 0.419, 6.482], [10.284, 4.33, 11.739], [8.935, 7.883, 5.748], [7.305, 10.165, 7.334], [1.684, 9.633, 10.534], [9.807, 2.979, 12.521], [4.047, 4.688, 8.561], [1.264, 8.144, 6.247], [5.156, 1.198, 7.866], [0.493, 4.634, 6.146], [6.244, 7.83, 9.667], [6.496, 0.848, 11.601], [9.606, 1.551, 10.303], [9.471, 5.82, 7.894], [0.996, 1.225, 6.076], [10.416, 8.448, 5.343], [9.721, 5.74, 12.242], [2.024, 6.709, 6.0], [6.22, 2.295, 5.738], [6.49, 9.203, 6.285], [7.465, 2.416, 8.054], [5.609, 8.139, 7.141], [10.266, 7.095, 10.064], [2.268, 9.375, 5.96], [1.503, 2.583, 9.953], [5.518, 10.246, 5.551], [3.961, 4.955, 23.327], [9.622, 7.398, 14.701], [6.445, 10.204, 21.56], [7.92, 3.204, 22.947], [8.992, 6.609, 19.256], [2.363, 1.412, 19.688], [7.52, 10.313, 17.804], [1.196, 3.201, 21.561], [3.963, 8.453, 23.324], [6.442, 3.205, 21.564], [9.168, 3.213, 21.359], [3.964, 1.454, 23.324], [0.249, 4.939, 15.825], [5.33, 4.955, 21.854], [3.921, 10.206, 21.367], [-0.187, 6.851, 17.624], [6.529, 10.064, 15.306], [1.196, 6.701, 21.563], [1.521, 1.449, 23.374], [9.215, 1.456, 23.313], [4.95, 1.422, 19.659], [0.082, 4.951, 21.846], [-0.165, 8.489, 19.643], [6.775, 8.455, 23.375], [1.52, 4.949, 23.376], [7.429, 2.76, 18.598], [7.179, 2.235, 15.788], [4.869, 3.568, 17.511], [1.11, 1.354, 18.188], [0.085, 8.45, 21.844], [3.917, 6.706, 21.369], [2.58, 4.803, 19.189], [7.797, 8.296, 19.411], [7.747, 5.112, 19.871], [1.068, 5.133, 17.823], [8.678, 4.99, 17.725], [6.366, 8.456, 17.989], [0.086, 1.45, 21.843], [6.776, 1.453, 23.374], [-0.224, 10.189, 17.659], [2.356, 10.257, 17.652], [8.981, 10.045, 19.228], [9.14, 3.407, 19.247], [1.521, 8.452, 23.375], [9.995, 1.399, 19.643], [6.444, 6.704, 21.565], [1.198, 10.202, 21.558], [8.787, 5.992, 15.907], [7.751, 7.571, 16.777], [2.605, 8.484, 19.482], [9.214, 4.956, 23.32], [3.744, 3.077, 19.214], [9.216, 8.453, 23.315], [7.921, 6.702, 22.948], [3.916, 3.209, 21.369], [9.168, 6.705, 21.359], [6.774, 4.954, 23.377], [2.666, 3.2, 22.953], [7.922, 10.202, 22.945], [5.333, 1.453, 21.853], [9.171, 10.205, 21.359], [2.668, 10.2, 22.95], [0.202, 3.181, 17.928], [6.553, 4.501, 18.311], [-0.044, 5.118, 19.68], [3.701, 6.656, 19.264], [2.668, 6.7, 22.953], [5.334, 8.454, 21.852], [3.774, 10.214, 19.225], [4.936, 4.154, 14.81], [5.062, 4.853, 19.742], [1.218, 8.49, 17.932], [2.624, 2.54, 17.436], [2.346, 2.966, 14.652], [2.885, 4.94, 16.18], [8.871, 9.518, 15.606], [1.322, 8.484, 15.826], [3.693, 2.918, 15.929], [2.347, 6.799, 17.744], [4.603, 7.2, 15.148], [1.854, 6.23, 13.865], [6.208, 0.734, 16.49], [3.634, 9.553, 15.218], [4.706, 5.785, 16.018], [5.113, 8.45, 19.688], [6.636, 5.174, 16.299], [6.771, 3.79, 15.005], [5.177, 6.631, 17.788], [4.984, 9.894, 17.527], [4.528, 1.338, 15.747], [2.005, 9.065, 13.4], [8.186, 4.699, 14.433], [0.912, 7.735, 14.2], [1.707, 4.68, 14.786]]}, "run_times": ["melt and quench of 2 cells with the learned potential PET-MAD, 64 runs (166 atoms): 2,059 to 6,243 s each on 4 vCPUs (AMD EPYC, Intel Xeon).", "r²SCAN relaxation, 128 runs (166 atoms): 95 to 902 s each on 16 vCPUs (AMD EPYC, Intel Xeon).", "HSE06 single point, 4 runs (166 atoms): 474 to 616 s each on 16 vCPUs (AMD EPYC)."]}